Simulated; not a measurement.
{"formula": "Sc2Se", "space_group": "Pnma", "property": "a calculation that gave no result", "of": {"calculation": "magnetocrystalline anisotropy", "settings": {"functional": "r2SCAN", "self-consistent": false}}, "method": {"name": "magnetocrystalline anisotropy, for the crystal as relaxed in r²SCAN", "program": "dft"}, "caution": "The crystal's structure or ground state is in some doubt; see the notes after the results.", "structure": {"cell": {"a": 7.28, "b": 3.571, "c": 9.453}, "sites": [["Sc", "4c", 0.0106, 0.25, 0.174], ["Sc", "4c", 0.3365, 0.25, 0.9484], ["Se", "4c", 0.1934, 0.25, 0.6707]], "relaxed_in": "r²SCAN", "starting_structure": "a calculated one from the Alexandria database"}, "ground_state": {"method": "r²SCAN", "program": "dft", "energy_above_hull_meV_per_atom": 89, "magnetic_order": "ferromagnetic", "kind_of_order_is_decided_in_this_method": false}, "notes_on_the_results": {"notes": ["The anisotropy is not settled, since the spins' response to spin–orbit coupling could not be solved.", "The remaining notes are on the crystal's structure and ground state.", "Another structure of this formula, one built by analogy with a form of Sc₂Te, in space group Pnma too but with its atoms arranged differently, lies 63 meV per atom below the crystal.", "The magnetic order is undecided, since the lowest states are too close to rank with confidence. DFT often gives a metal weak moments that the real one lacks, so this one's may not be real."]}, "run_times": {"this_calculation": ["r²SCAN single point with force-theorem magnetic anisotropy, stopped by an error (12 atoms, 220 k-points, spin-polarised): 61 s on 16 vCPUs (AMD EPYC)."]}}